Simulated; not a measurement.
{"formula": "SnBi3Sb4", "space_group": "Amm2", "property": "plasma frequency and Fermi velocity", "method": {"name": "r²SCAN+rVV10", "program": "The DFT code and BoltzTraP2 26.3.1", "known_error": "In our tests on 28 metals, its plasma frequencies missed the measured ones by 13% in the median and were mostly too high, most of all in the magnets Fe and FeSn, at 1.7 and 2.6 times the measured."}, "notes": ["BoltzTraP2 interpolated the bands from 961 irreducible k-points. The sums over the Fermi surface are at 300 K, without spin–orbit coupling. The plasma frequency is Drude's, unscreened. All electrons are taken to have one mean free path λ, which isn't calculated. Correlations that make electrons heavier are left out."], "values": {"plasma_frequency_eV": 4.97, "rms_fermi_velocity_1e5_m_per_s": 8.84, "resistivity_times_mean_free_path_1e-16_ohm_m2": 20.3, "lowest_plasma_frequency_eV": 2.36, "highest_plasma_frequency_eV": 7.62, "resistivity_times_mean_free_path_along_best_axis_1e-16_ohm_m2": 10.0, "resistivity_times_mean_free_path_along_worst_axis_1e-16_ohm_m2": 55.4}, "structure": {"cell": {"a": 4.374, "b": 12.459, "c": 9.392}, "sites": [["Sn", "2a", 0, 0, 0], ["Bi", "2a", 0, 0, 0.4988], ["Bi", "4e", 0.5, 0.2496, 0.2486], ["Sb", "2b", 0.5, 0, 0.2043], ["Sb", "2b", 0.5, 0, 0.7166], ["Sb", "4d", 0, 0.245, 0.9625]], "relaxed_in": "r²SCAN+rVV10", "starting_structure": "a calculated one from the Alexandria database"}, "ground_state": {"method": "r²SCAN+rVV10", "program": "dft", "energy_above_hull_meV_per_atom": 24, "magnetic_order": "none"}, "notes_on_the_results": {"notes": ["The plasma frequency is 7.62 eV along b, 3.23 along a and 2.36 along c, with a root mean square of 4.97. On their own k-mesh, these sums have 0.39 states per eV and atom at the Fermi level.", "The resistivity times λ is 10.0 × 10⁻¹⁶ Ω m² along b, 33.2 along a and 55.4 along c, with a harmonic mean of 20.3."]}, "run_times": {"this_property": ["r²SCAN+rVV10 single point with band energies, 7 runs (8 atoms, 225 k-points): from 15 s (bands at 58 k-points) to 50 s (bands at 961 k-points) on 16 vCPUs (AMD EPYC), summing to 2.9 min.", "BoltzTraP2, band interpolation and Boltzmann transport, 4 runs (8 atoms, 5 bands): from 6 s (58 irreducible k-points) to 10 s (961 irreducible k-points) on 4 vCPUs (AMD EPYC), summing to 30 s.", "Together these used 48 vCPU-minutes."]}}